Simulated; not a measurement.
{"formula": "Ag2GeTeS2", "space_group": "Imm2", "property": "point defect", "of": {"defect": "Sb on Ge's site"}, "method": {"name": "DD-RSH-CAM supercell at one k-point, with the atoms held where r²SCAN+rVV10 left them after a search in PBEsol, and corrected for its size", "program": "VASP 6.6.1, with our DFT code for the band gap and the permittivities, our DFT code for the step to the valence-band top, and pydefect 0.10.1 for the correction", "known_error": "Seventeen donors' levels were 0.19 eV from measured ones on average, but the six deeper than 0.1 eV were 0.4 off and the worst 1.7. Any check of this hybrid's levels against measurement, here or in the notes, used r²SCAN's step from the supercell's highest filled level to the valence-band top. None was repeated with the hybrid's own step, which is used here. That step is calculated in our DFT code, and is taken to be the same in VASP."}, "notes": ["Those differ slightly, which adds to the error of any difference between the runs, and can by itself fail a check.", "Charges from +1 to −1 were calculated, in a supercell of 48 atoms whose images lie 10.2 Å apart. There, at one mean-value k-point, away from Γ, VASP relaxed twelve defect structures with PBEsol, and then, with r²SCAN+rVV10, the best at each charge that the defect held. A relaxation stops, often at its first step in the second functional, once it is predicted to gain under 4 meV more in the first or 8 meV in the second, and that gain is counted. One that runs out of steps may have up to 50 meV left. The size correction (after Kumagai and Oba) uses a static permittivity of 9.9 to 12.3 by axis, from our DFT code's perturbation theory with r²SCAN. That functional gives this crystal a direct gap of only 0.42 eV, so the permittivity is a rough one, from a coarse k-mesh that avoids the points of high symmetry.", "Only the nearest neighbours are listed, so longer bonds may be left out.", "The remaining notes are on the crystal's structure and ground state.", "r²SCAN+rVV10 puts Cu's and Ag's filled d levels too high, so such a compound's gap is typically 0.6 to 1.1 eV too narrow, and can close."], "caution": "Some of these results are doubtful; see the notes after them.", "structure": {"cell": {"a": 4.113, "b": 11.938, "c": 6.065}, "sites": [["Ag", "4d", 0, 0.3204, 0], ["Ge", "2a", 0, 0, 0.0779], ["Te", "2b", 0, 0.5, 0.3006], ["S", "4d", 0, 0.1577, 0.2643]], "relaxed_in": "r²SCAN+rVV10", "starting_structure": "a calculated one, made by putting other elements into a structure from the Materials Project or the Crystallography Open Database and relaxing it with the learned potential PET-OMat"}, "values": {"host_band_gap_eV": 1.26, "stable_charges": [1, 0, -1], "transition_levels": [{"charges": "+1/0", "above_valence_band_eV": 0.88, "below_conduction_band_eV": 0.39}, {"charges": "0/-1", "above_valence_band_eV": 1.06, "below_conduction_band_eV": 0.21}]}, "ground_state": {"method": "r²SCAN+rVV10", "program": "our DFT code", "energy_above_hull_meV_per_atom": 37, "magnetic_order": "none"}, "notes_on_the_results": {"notes": ["VASP then ran DD-RSH-CAM on three of the defect's structures and on the perfect cell, with the atoms held. Those are the states that were stable in r²SCAN or might become so, and the hybrid hasn't tested any other charge. The valence-band top is the perfect cell's highest level, moved by DD-RSH-CAM's own step from its k-point to the true top, and the gap of 1.3 eV is DD-RSH-CAM's by our DFT code. These values leave out spin–orbit coupling, which hardly changes the ground state's gap. The step from the perfect cell's highest filled level to the valence-band top is 0.41 eV, by two DD-RSH-CAM runs in our DFT code on r²SCAN+rVV10's structures: the perfect supercell at its one k-point, and the crystal's own cell on a k-mesh. Having only one k-point shifts that level, usually downwards through the exact exchange, and counting the step from it cancels that error. DD-RSH-CAM's share of exact exchange falls from 100% at short range to 11% at long range, which is the inverse of the crystal's electronic permittivity, and is half way between at 0.4 Å.", "As the Fermi level rises through the gap, the defect's charge goes from +1 to 0, then −1. (+1/0) lies 0.88 eV above the valence-band top and 0.39 eV below the conduction-band bottom. (0/−1) lies 1.06 eV above the valence-band top and 0.21 eV below the conduction-band bottom.", "Counting from the valence-band top, the study from r²SCAN+rVV10's energies, in HSE06's gap of 1.0 eV, has (+1/0) at 0.56 eV; (0/−1) at 0.83 eV. That puts (+1/0) 0.43 eV and (0/−1) 0.16 eV below HSE06's conduction-band bottom.", "At a charge of +1, it has 2 S at 2.37 Å and 2 Te at 2.81 Å, where Ge had 2 S at 2.20 Å and 2 Te at 2.66 Å. At a charge of 0, with one unpaired electron and 76% of the atoms' spin on two Te and two S, it has 2 S at 2.44 Å and 2 Te at 2.98 Å, where Ge had 2 S at 2.20 Å and 2 Te at 2.66 Å. At a charge of −1, it has 2 S at 2.45 Å and 1 Te at 2.91 Å, where Ge had 2 S at 2.20 Å and 2 Te at 2.66 Å (of which 1 Te is now 3.79 Å away), and lies 1.4 Å off the site.", "Not every starting structure settled in the search for a distortion that traps an electron at a charge of +1, so a lower state at a charge of 0 may have been missed.", "The charge 0 is stable by only 0.09 eV, which is within this method's error, so it may not be stable at all."]}, "run_times": {"this_property": ["Our DFT code, r²SCAN DFPT permittivity and Born charges with their ground state (6 atoms, 240 k-points, further k-points of its own for the field's response): 43 s on 16 vCPUs (AMD EPYC).", "Our DFT code, RPA@r²SCAN dielectric matrix at one q-point with its ground state (6 atoms, 9 k-points, 1,337 empty bands, 150 eV screening cutoff): 44 s on 16 vCPUs (AMD EPYC).", "Our DFT code, DD-RSH-CAM single point (6 atoms, 135 k-points): 61 s on 16 vCPUs (AMD EPYC).", "Our DFT code, DD-RSH-CAM's screened stand-in single point with band energies (6 atoms, 135 k-points, bands at 1 k-point): 77 s on 16 vCPUs (AMD EPYC).", "Our DFT code, r²SCAN single point, 2 runs (6 atoms): 9 s (64 k-points) and 15 s (240 k-points) on 4 vCPUs (AMD EPYC).", "Our DFT code, r²SCAN single point with band energies, 2 runs (6 atoms, 144 k-points): 9 s (bands at 4 k-points) and 29 s (bands at 162 k-points) on 4 vCPUs (AMD EPYC).", "Our DFT code, HSE06 single point with band energies (6 atoms, 135 k-points, bands at 1 k-point): 70 s on 16 vCPUs (AMD EPYC).", "Our DFT code, HSE06 single point (6 atoms, 135 k-points): 60 s on 16 vCPUs (AMD EPYC).", "Our DFT code, r²SCAN single point with band energies (6 atoms, 135 k-points, bands at 4 k-points): 11 s on 4 vCPUs (Intel Xeon 6975P-C).", "Our DFT code, r²SCAN DFPT permittivity and Born charges with their ground state (6 atoms, 48 k-points): 1.7 min on 4 vCPUs (AMD EPYC).", "Our DFT code, r²SCAN DFPT Γ-point phonons with their ground state (6 atoms, 48 k-points): 5.9 min on 4 vCPUs (AMD EPYC 9R45).", "pydefect, finite-size charge corrections, 20 runs: 2 to 4 s each on 4 vCPUs, summing to 46 s.", "Our DFT code, DD-RSH-CAM single point of the perfect supercell for the step to the valence-band top (48 atoms, 1 k-point): 17 s on 16 vCPUs (Intel Xeon).", "Our DFT code, DD-RSH-CAM single point with band edges for the step to the valence-band top (6 atoms, 175 k-points): 16 s on 16 vCPUs (Intel Xeon).", "Its runs, timed or not, include those on the perfect crystal, and the semilocal search for the defect's structures."]}}